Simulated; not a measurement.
{"formula": "Fe2MoAl", "space_group": "Fm-3m", "property": "plasma frequency and Fermi velocity", "method": {"name": "r²SCAN", "program": "The DFT code and BoltzTraP2 26.3.1", "known_error": "In our tests on 28 metals, its plasma frequencies missed the measured ones by 13% in the median and were mostly too high, most of all in the magnets Fe and FeSn, at 1.7 and 2.6 times the measured."}, "notes": ["BoltzTraP2 interpolated the bands from 189 irreducible k-points. The sums over the Fermi surface are at 300 K, without spin–orbit coupling, averaged over magnetic domains. The plasma frequency is Drude's, unscreened. All electrons are taken to have one mean free path λ, which isn't calculated. Correlations that make electrons heavier are left out.", "These are the figures of the magnetic order that is given, and can change much with that order.", "The remaining notes are on the crystal's structure and ground state.", "r²SCAN puts the magnetic metals Cr, Fe and Co too low in energy beside many of their compounds, so one that has been made can seem unstable, most of all where that element is among its competing phases.", "r²SCAN can give a metal moments that are too large, or that the real one lacks, and can choose the wrong order."], "caution": "The crystal's structure or ground state is in some doubt; see the notes after the results.", "values": {"plasma_frequency_eV": 4.21, "rms_fermi_velocity_1e5_m_per_s": 4.11, "resistivity_times_mean_free_path_1e-16_ohm_m2": 12.7}, "structure": {"cell": {"a": 5.921}, "sites": [["Fe", "8c", 0.25, 0.25, 0.25], ["Mo", "4a", 0, 0, 0], ["Al", "4b", 0.5, 0.5, 0.5]], "relaxed_in": "r²SCAN", "starting_structure": "a calculated one from the Materials Project"}, "ground_state": {"method": "r²SCAN", "program": "dft", "energy_above_hull_meV_per_atom": 99, "magnetic_order": "antiferromagnetic"}, "notes_on_the_results": {"notes": ["The remaining notes are on the crystal's structure and ground state.", "In its magnetic order, a distortion strains the crystal by up to 1.0%, which is averaged out in the structure that is given."]}, "run_times": {"this_property": ["r²SCAN single point with band energies, 3 runs (8 atoms, 864 k-points, spin-polarised): from 12 s (bands at 84 k-points) to 14 s (bands at 320 k-points) on 16 vCPUs (AMD EPYC), summing to 40 s.", "BoltzTraP2, band interpolation and Boltzmann transport, 2 runs (8 atoms, 12 bands): 7 s (84 irreducible k-points) and 8 s (189 irreducible k-points) on 4 vCPUs (AMD EPYC).", "Together these used 12 vCPU-minutes."]}}